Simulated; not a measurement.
{"series": "H replaced by X (0.9 per nm², or 1/9 for each (1×1) cell of the unreconstructed face), on Si(111), with one H on each top Si atom", "what_changes": "the halogen X", "about": "These values are gathered from the members' own records, and the series may have further members that aren't given here. A pair of members is compared in the methods that have both. The methods disagree on it if two put it in opposite orders, each by more than any stated margin, and it's otherwise too close to tell if one is within that margin. Signs are counted likewise. A percentage is null where the mean size is within the margin. Agreement between methods doesn't show that they're right.", "quantities": [{"quantity": "the mean energy of H(surface) + HX(g) → X(surface) + H₂(g), in eV", "methods_and_checks": ["r²SCAN+rVV10, on the lowest structures that a search on learned potentials and DFT's relaxations found. A mean or a change counts from the starting surface. RPBE, rev-vdW-DF2 and HSE06 are single points on the r²SCAN+rVV10 structures and lattice, and of those only rev-vdW-DF2 has dispersion. The cell keeps the untreated lattice, so a modified layer can be strained. Energies have no zero-point, thermal or spin–orbit terms, and none is a barrier. Against measurements, r²SCAN+rVV10 overbound atoms on metals by a mean 12% of their bonds (28% for halogens), where RPBE erred by 5%, and its shifts of levels were off by 38%. Both missed our marks. No binding energy was checked on a semiconductor."], "members": [{"member": "F", "note": "The added atoms lie on the surface, and break none of its back bonds.", "r²SCAN+rVV10": -1.03, "RPBE": -0.85, "rev-vdW-DF2": -0.98, "HSE06": -0.83}, {"member": "Cl", "note": "The added atoms lie on the surface, and break none of its back bonds.", "r²SCAN+rVV10": -0.88, "RPBE": -0.65, "rev-vdW-DF2": -0.89, "HSE06": -0.67}, {"member": "Br", "note": "The added atoms lie on the surface, and break none of its back bonds.", "r²SCAN+rVV10": -0.96, "RPBE": -0.69, "rev-vdW-DF2": -0.96, "HSE06": -0.73}, {"member": "I", "note": "The added atoms lie on the surface, and break none of its back bonds.", "r²SCAN+rVV10": -1.01, "RPBE": -0.68, "rev-vdW-DF2": -1.0, "HSE06": -0.75}], "agreement": {"margin": 0.03, "all methods": {"on_each_member's_sign": {"agree": 4, "disagree": 0}, "on_each_pair's_order": {"agree": 2, "disagree": 0, "too_close_to_tell": 4}}, "RPBE against r²SCAN+rVV10": {"on_each_member's_sign": {"agree": 4, "disagree": 0}, "on_each_pair's_order": {"agree": 3, "disagree": 0, "too_close_to_tell": 3}, "mean_difference": 0.253, "mean_absolute_difference_as_percent_of_the_mean_size": 26.0, "mean_absolute_difference_in_changes_between_members_as_percent_of_their_mean_size": 98.0}, "rev-vdW-DF2 against r²SCAN+rVV10": {"on_each_member's_sign": {"agree": 4, "disagree": 0}, "on_each_pair's_order": {"agree": 4, "disagree": 0, "too_close_to_tell": 2}, "mean_difference": 0.0125, "mean_absolute_difference_as_percent_of_the_mean_size": 1.8, "mean_absolute_difference_in_changes_between_members_as_percent_of_their_mean_size": 38.0}, "HSE06 against r²SCAN+rVV10": {"on_each_member's_sign": {"agree": 4, "disagree": 0}, "on_each_pair's_order": {"agree": 4, "disagree": 0, "too_close_to_tell": 2}, "mean_difference": 0.225, "mean_absolute_difference_as_percent_of_the_mean_size": 23.2, "mean_absolute_difference_in_changes_between_members_as_percent_of_their_mean_size": 40.0}}}, {"quantity": "the rise of the vacuum level over the slab's inside, in eV", "methods_and_checks": ["r²SCAN+rVV10, on the lowest structures that a search on learned potentials and DFT's relaxations found. A mean or a change counts from the starting surface. RPBE, rev-vdW-DF2 and HSE06 are single points on the r²SCAN+rVV10 structures and lattice, and of those only rev-vdW-DF2 has dispersion. The cell keeps the untreated lattice, so a modified layer can be strained. Energies have no zero-point, thermal or spin–orbit terms, and none is a barrier. Against measurements, r²SCAN+rVV10 overbound atoms on metals by a mean 12% of their bonds (28% for halogens), where RPBE erred by 5%, and its shifts of levels were off by 38%. Both missed our marks. No binding energy was checked on a semiconductor."], "members": [{"member": "F", "r²SCAN+rVV10": 0.2, "RPBE": 0.19, "rev-vdW-DF2": 0.2, "HSE06": 0.22}, {"member": "Cl", "r²SCAN+rVV10": 0.21, "RPBE": 0.2, "rev-vdW-DF2": 0.2, "HSE06": 0.22}, {"member": "Br", "r²SCAN+rVV10": 0.2, "RPBE": 0.19, "rev-vdW-DF2": 0.19, "HSE06": 0.21}, {"member": "I", "r²SCAN+rVV10": 0.17, "RPBE": 0.16, "rev-vdW-DF2": 0.16, "HSE06": 0.19}], "agreement": {"margin": 0.03, "all methods": {"on_each_member's_sign": {"agree": 4, "disagree": 0}, "on_each_pair's_order": {"agree": 0, "disagree": 0, "too_close_to_tell": 6}}, "RPBE against r²SCAN+rVV10": {"on_each_member's_sign": {"agree": 4, "disagree": 0}, "on_each_pair's_order": {"agree": 1, "disagree": 0, "too_close_to_tell": 5}, "mean_difference": -0.01, "mean_absolute_difference_as_percent_of_the_mean_size": 5.1, "mean_absolute_difference_in_changes_between_members_as_percent_of_their_mean_size": null}, "rev-vdW-DF2 against r²SCAN+rVV10": {"on_each_member's_sign": {"agree": 4, "disagree": 0}, "on_each_pair's_order": {"agree": 1, "disagree": 0, "too_close_to_tell": 5}, "mean_difference": -0.0075, "mean_absolute_difference_as_percent_of_the_mean_size": 3.8, "mean_absolute_difference_in_changes_between_members_as_percent_of_their_mean_size": null}, "HSE06 against r²SCAN+rVV10": {"on_each_member's_sign": {"agree": 4, "disagree": 0}, "on_each_pair's_order": {"agree": 0, "disagree": 0, "too_close_to_tell": 6}, "mean_difference": 0.015, "mean_absolute_difference_as_percent_of_the_mean_size": 7.7, "mean_absolute_difference_in_changes_between_members_as_percent_of_their_mean_size": null}}}, {"quantity": "the energy to take off SiX(g), in eV", "methods_and_checks": ["r²SCAN+rVV10. Each value is one local removal from the lowest structure that a search found, with ligands from within 5 Å. What stays behind was only relaxed, so a value is an upper bound, and can jump by several eV between members with the atom that was within reach and how well its hole heals. All the methods share those structures, so their agreement doesn't make such a jump a trend in etching. None has been checked against a measurement. RPBE, rev-vdW-DF2 and HSE06 are single points on the r²SCAN+rVV10 structures and lattice, and of those only rev-vdW-DF2 has dispersion. The cell keeps the untreated lattice, so a modified layer can be strained. Energies have no zero-point, thermal or spin–orbit terms, and none is a barrier."], "members": [{"member": "F", "note": "Bonds cut: 3 Si–Si. It had 1 of its 1 ligand already. Its own record lists a doubt.", "r²SCAN+rVV10": 6.31, "RPBE": 5.23, "rev-vdW-DF2": 5.68, "HSE06": 6.26}, {"member": "Cl", "note": "Bonds cut: 3 Si–Si. It had 1 of its 1 ligand already. Its own record lists a doubt.", "r²SCAN+rVV10": 6.39, "RPBE": 5.21, "rev-vdW-DF2": 5.81, "HSE06": 6.28}, {"member": "Br", "note": "Bonds cut: 3 Si–Si. It had 1 of its 1 ligand already. Its own record lists a doubt.", "r²SCAN+rVV10": 6.42, "RPBE": 5.19, "rev-vdW-DF2": 5.84, "HSE06": 6.29}, {"member": "I", "note": "Bonds cut: 3 Si–Si. It had 1 of its 1 ligand already. Its own record lists a doubt.", "r²SCAN+rVV10": 6.47, "RPBE": 5.17, "rev-vdW-DF2": 5.89, "HSE06": 6.31}], "agreement": {"margin": 0.03, "all methods": {"on_each_member's_sign": {"agree": 4, "disagree": 0}, "on_each_pair's_order": {"agree": 0, "disagree": 3, "too_close_to_tell": 3}}, "RPBE against r²SCAN+rVV10": {"on_each_member's_sign": {"agree": 4, "disagree": 0}, "on_each_pair's_order": {"agree": 0, "disagree": 3, "too_close_to_tell": 3}, "mean_difference": -1.2, "mean_absolute_difference_as_percent_of_the_mean_size": 18.7, "mean_absolute_difference_in_changes_between_members_as_percent_of_their_mean_size": 139.2}, "rev-vdW-DF2 against r²SCAN+rVV10": {"on_each_member's_sign": {"agree": 4, "disagree": 0}, "on_each_pair's_order": {"agree": 5, "disagree": 0, "too_close_to_tell": 1}, "mean_difference": -0.593, "mean_absolute_difference_as_percent_of_the_mean_size": 9.3, "mean_absolute_difference_in_changes_between_members_as_percent_of_their_mean_size": 29.4}, "HSE06 against r²SCAN+rVV10": {"on_each_member's_sign": {"agree": 4, "disagree": 0}, "on_each_pair's_order": {"agree": 1, "disagree": 0, "too_close_to_tell": 5}, "mean_difference": -0.112, "mean_absolute_difference_as_percent_of_the_mean_size": 1.8, "mean_absolute_difference_in_changes_between_members_as_percent_of_their_mean_size": 68.6}}}]}